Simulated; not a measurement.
{"formula": "YPt2GaGe", "space_group": "P4/nmm", "property": "orbital make-up of the electronic states", "method": {"name": "r²SCAN, with Löwdin's projections of the states", "program": "our DFT code", "known_error": "In our tests on 61 crystals, our DFT code and VASP agreed within 0.05 eV on a centre and 1 point on a share nine times in ten, but another choice of orbitals often changes a share by 10 to 60% of itself, and typically moves a centre by 0.1 eV, or by 0.3 for an early metal's d and 0.7 for a metal's p."}, "notes": ["Our DFT code projects the states on free atoms' orbitals, made orthogonal by Löwdin's method, and our own script averages over energy, so counts and shares are approximate.", "A shell's centre is the mean energy of the middle 80% of its filled states, over all its element's atoms, and its marks are the means around their 10% and 90% points. Its count includes its share of the bonds, so a formally empty shell has one too.", "Energies are from the Fermi level, and states are counted down to −12 eV, or −17 for Y 4d, Ga 4s, Ga 4p, Ge 4s and Ge 4p. A shell may have gaps between its marks, so its centre is a mean and needn't be a level. Weight in a distant band can pull a mark far out, and the centre too.", "Densities of states are of both spins, and are converged to about 5%, except beside narrow peaks and in dips. Those at the Fermi level are averaged over about 0.1 eV, so beside a steep edge they take in its tail.", "The rest of the states lies in shells that aren't named, such as most elements' outer s, or in no orbital, as between the atoms. Most metals' empty p shells aren't projected on, so their neighbours' counts and shares take in part of that weight.", "The d shell of Y is wide enough to take in part of the neighbours' states, so its weight in the filled states and at the Fermi level can be too high.", "These states are calculated without spin–orbit coupling, which would split Pt 5d."], "values": {"filled_shells": {"Y 4d": {"electrons_per_atom": 2.0, "centre_eV": -2.82, "lower_mark_eV": -7.6, "upper_mark_eV": -0.4}, "Pt 5d": {"electrons_per_atom": 8.9, "centre_eV": -4.09, "lower_mark_eV": -6.0, "upper_mark_eV": -2.3}, "Ga 4s": {"electrons_per_atom": 1.2, "centre_eV": -7.37, "lower_mark_eV": -9.3, "upper_mark_eV": -2.0}, "Ga 4p": {"electrons_per_atom": 2.4, "centre_eV": -3.65, "lower_mark_eV": -6.4, "upper_mark_eV": -0.7}, "Ge 4s": {"electrons_per_atom": 1.4, "centre_eV": -9.47, "lower_mark_eV": -12.2, "upper_mark_eV": -2.6}, "Ge 4p": {"electrons_per_atom": 2.8, "centre_eV": -4.34, "lower_mark_eV": -8.4, "upper_mark_eV": -0.8}}, "states_at_the_fermi_level_per_eV_per_atom": 0.45, "mean_states_per_eV_per_atom_in_ranges_from_the_fermi_level": {"−1.5 to 0 eV": 0.41, "−0.3 to 0 eV": 0.34, "0 to 0.3 eV": 0.53, "0 to 1.5 eV": 0.43}, "shares_at_the_fermi_level_percent": {"Pt 5d": 30, "Y 4d": 29, "Ga 4p": 17, "Ge 4p": 11, "Ge 4s": 5, "Ga 4s": 1, "the rest": 7}, "states_at_the_fermi_level_per_eV_per_atom_of_its_element": {"Y 4d": 0.64, "Pt 5d": 0.34, "Ga 4s": 0.025, "Ga 4p": 0.38, "Ge 4s": 0.11, "Ge 4p": 0.25}}, "structure": {"origin_choice": 2, "cell": {"a": 4.191, "c": 10.442}, "sites": [["Y", "2c", 0.25, 0.25, 0.2525], ["Pt", "2a", 0.75, 0.25, 0], ["Pt", "2c", 0.25, 0.25, 0.6315], ["Ga", "2c", 0.25, 0.25, 0.8653], ["Ge", "2b", 0.75, 0.25, 0.5]], "relaxed_in": "r²SCAN", "starting_structure": "a calculated one from the Open Quantum Materials Database"}, "ground_state": {"method": "r²SCAN", "program": "our DFT code", "energy_above_hull_meV_per_atom": 57, "magnetic_order": "none"}, "notes_on_the_results": {"notes": ["Within 1.5 eV of the Fermi level the density of states, per eV and atom and averaged over about 0.1 eV, is highest (0.54) at +0.10 eV. Within 1.5 eV of the Fermi level it is lowest (0.30) at +1.20 eV."]}, "run_times": {"this_property": ["Our DFT code, r²SCAN single point with density of states (10 atoms, 324 k-points, 1,792-point k-mesh for the density of states): 32 s on 16 vCPUs (Intel Xeon)."]}}